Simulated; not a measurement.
{"formula": "CaTiO3", "space_group": "Pnma", "property": "Seebeck coefficient against doping and temperature", "of": {"carriers": "holes"}, "method": {"name": "Boltzmann equation at a constant relaxation time, on HSE06's bands with spin–orbit coupling, as our own script fitted them to its levels and r²SCAN's", "program": "The DFT code and BoltzTraP2 26.3.1", "known_error": "In our only tests with gaps over 1 eV in r²SCAN, on three oxides and TiCoSb, whose gaps reach 2.2 eV, it fell short of all 14 measured coefficients, typically by a third."}, "notes": ["BoltzTraP2 interpolated the bands from 245 k-points that symmetry leaves distinct, and misses further points near the edges by about 2 meV.", "Each mass is that of one parabolic band with as many holes and the same conductivity or Seebeck coefficient.", "The values without an axis are for grains of all orientations side by side.", "While one sign of carrier conducts, the coefficient depends on how the relaxation time changes with energy, and not on its length. The second set of values has scattering in proportion to the density of states, which in doped crystals missed measurements by more, nearly always falling short, and sometimes had the wrong sign.", "Doping only moves the Fermi level in the static crystal's bands, which is crude at 10²¹ per cm³. Phonon drag and polarons are left out, and whether the crystal can be so doped or so heated isn't calculated.", "The remaining notes are on the crystal's structure and ground state.", "The gap in r²SCAN is typically 20 to 30% too narrow, by our tests."], "caution": "Some of these results are doubtful; see the notes after them.", "structure": {"cell": {"a": 5.451, "b": 7.624, "c": 5.362}, "sites": [["Ca", "4c", 0.0419, 0.25, 0.4912], ["Ti", "4a", 0, 0, 0], ["O", "4c", 0.481, 0.25, 0.5768], ["O", "8d", 0.21, 0.5403, 0.7094]], "relaxed_in": "r²SCAN", "starting_structure": "a measured one from the Crystallography Open Database"}, "values": {"net_doping_per_cm3": [1e+18, 1e+19, 1e+20, 1e+21], "seebeck_coefficient_microvolt_per_K": {"300 K": [696, 500, 320, 183], "600 K": [854, 656, 458, 270], "900 K": [907, 709, 511, 315]}, "seebeck_coefficient_with_scattering_by_density_of_states_microvolt_per_K": {"300 K": [505, 308, 122, 8], "600 K": [681, 483, 288, 119], "900 K": [780, 582, 386, 203]}, "seebeck_coefficient_by_axis_microvolt_per_K": {"a": {"300 K": [680, 484, 305, 176], "600 K": [856, 658, 462, 276], "900 K": [916, 718, 520, 325]}, "b": {"300 K": [704, 507, 323, 180], "600 K": [847, 649, 452, 262], "900 K": [900, 702, 503, 308]}, "c": {"300 K": [708, 512, 334, 191], "600 K": [856, 658, 461, 270], "900 K": [904, 706, 508, 311]}}, "conductivity_over_relaxation_time_1e18_per_ohm_m_s": {"300 K": [0.012, 0.12, 1.1, 8.4], "600 K": [0.0072, 0.072, 0.72, 6.8], "900 K": [0.006, 0.06, 0.6, 5.9]}, "conductivity_over_relaxation_time_by_axis_1e18_per_ohm_m_s": {"a": {"300 K": [0.013, 0.13, 1.2, 8.2], "600 K": [0.0073, 0.073, 0.73, 6.8], "900 K": [0.0063, 0.063, 0.63, 6.2]}, "b": {"300 K": [0.011, 0.11, 1.0, 7.9], "600 K": [0.0066, 0.066, 0.65, 6.1], "900 K": [0.0053, 0.053, 0.53, 5.1]}, "c": {"300 K": [0.012, 0.12, 1.1, 9.1], "600 K": [0.0078, 0.078, 0.78, 7.4], "900 K": [0.0065, 0.065, 0.65, 6.3]}}, "fermi_level_below_the_valence_band_top_eV": {"300 K": [-0.12, -0.06, 0.0, 0.07], "600 K": [-0.35, -0.24, -0.12, 0.01], "900 K": [-0.61, -0.43, -0.25, -0.06]}, "conductivity_mass_in_electron_masses": {"300 K": [2.3, 2.4, 2.6, 3.4], "600 K": [3.9, 3.9, 3.9, 4.2], "900 K": [4.7, 4.7, 4.7, 4.8]}, "seebeck_mass_in_electron_masses": {"300 K": [4.8, 4.9, 5.6, 8.3], "600 K": [8.1, 8.1, 8.2, 8.6], "900 K": [8.2, 8.2, 8.2, 8.2]}, "highest_power_factor_over_relaxation_time_1e10_W_per_m_K2_s": {"300 K": 28, "600 K": 49, "900 K": 58}, "doping_at_that_power_factor_per_cm3": {"300 K": 1e+21, "600 K": 1e+21, "900 K": 1e+21}, "seebeck_coefficient_at_that_power_factor_microvolt_per_K": {"300 K": 183, "600 K": 270, "900 K": 315}, "gap_of_these_bands_eV": 3.91}, "ground_state": {"method": "r²SCAN", "program": "dft", "energy_above_hull_meV_per_atom": 0, "magnetic_order": "none"}, "notes_on_the_results": {"notes": ["The bands are r²SCAN's, corrected by a fit to HSE06's own levels at 38 k-points. Near the edges the fit misses a point that is left out of it by about 6 meV, on average.", "The bands have a gap of 3.91 eV, against a gap of 2.81 eV in r²SCAN with spin–orbit coupling.", "Within 0.3 eV of their top, the valence bands have maxima at Γ (one valley), at Γ (one valley, 0.03 eV lower), at a point near k = (0, 0, 0.06) (2 valleys, 0.07 eV lower), at the zone-boundary point k = (0.5, 0, 0.5) (one valley, shared by 2 bands, 0.08 eV lower) and further off at other points. Here k is in the reciprocal axes of the conventional cell. Valleys with a barrier of under 15 meV between them count as one.", "The highest power factor is sought among the dopings of 10¹⁷ to 10²¹ per cm³ that give the coefficient the carriers' own sign, and leave the Fermi level within 0.5 eV of the gap. At 300, 600 and 900 K it is still rising at one of those limits."]}, "run_times": {"this_property": ["r²SCAN+SOC single point with band energies, 7 runs (20 atoms, 36 k-points): from 32 s (bands at 5 k-points) to 3.7 min (bands at 86 k-points) on 16 vCPUs, summing to 8.6 min.", "Gaussian-process model of a hybrid's correction to the bands, 3 runs: 2 to 3 s each on 4 vCPUs (Intel Xeon), summing to 7 s.", "HSE06+SOC single point with band energies, 4 runs (20 atoms, 3×3×3 k-mesh, light settings): from 6.0 min (bands at 6 k-points) to 14 min (bands at 9 k-points) on 32 vCPUs (AMD EPYC), summing to 34 min.", "BoltzTraP2, band interpolation and Boltzmann transport (20 atoms, 20 bands, 245 irreducible k-points): 7 s on 4 vCPUs (Intel Xeon).", "BoltzTraP2, band interpolation and search for valleys (20 atoms, 20 bands, 245 irreducible k-points): 3 s on 4 vCPUs (Intel Xeon).", "Together these used 21 vCPU-hours."]}}